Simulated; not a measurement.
{"formula": "Ga3PTe3", "space_group": "Cm", "property": "refractive index and optical absorption", "method": {"name": "r²SCAN with spin–orbit coupling, by independent particles, with the shift that would give HSE06's gap without the coupling, and without excitons, local fields or phonons", "program": "dft"}, "notes": ["Optical spectrum by independent particles, in the DFT code with r²SCAN and spin–orbit coupling, on the structure that r²SCAN+rVV10 relaxed, without excitons, local fields or phonons. Each transition is smeared by 0.1 eV, which limits how well an onset is placed."], "caution": "Some of these results are doubtful; see the notes after them.", "values": {"refractive_index_at_589_nm": null, "onset_of_direct_absorption_at_1_per_μm_eV": null}, "structure": {"cell": {"a": 13.499, "b": 4.046, "c": 7.1, "beta": 99.13}, "sites": [["Ga", "2a", 0, 0, 0], ["Ga", "2a", 0.2455, 0, 0.7589], ["Ga", "2a", 0.4991, 0, 0.5454], ["P", "2a", 0.0657, 0, 0.7087], ["Te", "2a", 0.3092, 0, 0.4418], ["Te", "2a", 0.5778, 0, 0.2153], ["Te", "2a", 0.8051, 0, 0.9905]], "relaxed_in": "r²SCAN+rVV10", "starting_structure": "a calculated one, made by putting other elements into a structure from the Materials Project or the Crystallography Open Database and relaxing it with the learned potential PET-OMat"}, "ground_state": {"method": "r²SCAN+rVV10", "program": "dft", "energy_above_hull_meV_per_atom": 43, "magnetic_order": "none"}, "notes_on_the_results": {"notes": ["Since the unshifted direct gap with the coupling is so narrow, none of the figures in these notes is given as a value.", "Every transition is moved up by 0.37 eV, which without the coupling would make the least direct gap 0.44 eV, as in HSE06. The coupling narrows r²SCAN's least direct gap by 0.03 eV, to 0.03 eV, which the shift makes 0.40 eV. It narrows r²SCAN's band gap by 0.04 eV, and the same change turns the 0.44 eV in HSE06 into 0.40 eV.", "Averaged over polarisations, absorption reaches 1 per μm (10⁴ cm⁻¹) at 0.40 eV, which is at the band gap of 0.40 eV, and 10 per μm at 2.33 eV. At 589 nm (2.10 eV) it is 8.3 per μm.", "Some polarisation reaches 1 per μm at 0.40 eV, and at 1.34 eV all of them do, a spread of 0.94 eV. The first polarisation lies at 20° from a and the last at 27° from c, 74° apart. In between, the strongest absorption falls back to 0.60 per μm, at 0.58 eV.", "Up to 7 eV, the mean ε₂ has a peak of 17 at 4.5 eV.", "With the ions held, the mean permittivity is 11.04 in the static limit, for a long-wave index of 3.32 and a birefringence of 0.205. At 589 nm the mean refractive index is 3.61 (3.31 along b, 3.68 at 36° from c and 3.82 at 26° from a), with a birefringence of 0.508. That photon's energy lies above the direct gap, so the index there is the real part of a complex one, and can change fast with the wavelength. The mean index rises by 0.2634 from 656 to 486 nm, for an Abbe number of 9.9, which doesn't count, since the crystal absorbs at or near those wavelengths.", "Sunlight (AM1.5G) offers 67.0 mA/cm² above the band gap of 0.40 eV, of which a film 500 nm thick on a mirror, with no reflection at its front, absorbs 52.5. With only the radiative loss of a perfect absorber with that gap, the film's efficiency would be 7.3%.", "Without the coupling, by the same functional and shift, absorption would reach 1 per μm at 0.44 eV, which is at its band gap of 0.44 eV; at 589 nm the absorption would be 7.4 per μm and the index 3.66; the film's efficiency would be 7.6%.", "The shift exceeds the unshifted direct gap with the coupling, so the strength of the absorption near the edge is uncertain. The coupling could be strong enough here to have inverted the bands, which this crystal's symmetry wouldn't show. If it has, this isn't an ordinary insulator's spectrum. With the coupling the unshifted direct gap is under 0.15 eV. In this sum one k-point at so narrow a gap stands for its whole cell of the mesh, or is missed, so the absorption near the edge and the permittivity can be out several times over.", "The remaining notes are on the crystal's structure and ground state.", "Another structure of this formula, one built by analogy in space group Pmn2_1, lies 9 meV per atom below the crystal.", "In r²SCAN+rVV10, a gap as narrow as this crystal's is often half the real one, or less."], "on_the_method": {"known_error": "Our tests don't cover a spectrum that fails its checks."}}, "run_times": {"this_property": ["r²SCAN single point, 2 runs (7 atoms): 8 s (60 k-points) and 36 s (432 k-points) on 4 vCPUs (AMD EPYC).", "r²SCAN single point with band energies (7 atoms, 240 k-points, bands at 282 k-points): 17 s on 16 vCPUs (AMD EPYC).", "r²SCAN single point with band energies, 2 runs (7 atoms, 240 k-points, bands at 16 k-points): 20 to 21 s each on 4 vCPUs (AMD EPYC).", "HSE06 single point with band energies, 2 runs (7 atoms, 80 k-points): 22 s (bands at 1 k-point) and 52 s (bands at 5 k-points) on 16 vCPUs.", "r²SCAN+SOC single point with band energies (7 atoms, 128 k-points, with a search for the band edges over many further k-points): 21 s on 16 vCPUs (AMD EPYC).", "r²SCAN+SOC ground state and band symmetries (7 atoms, 256 k-points): 77 s on 16 vCPUs (AMD EPYC).", "r²SCAN+SOC single point with independent-particle optics (7 atoms, 270 k-points, 2,160-point k-mesh for the optics, 70 empty bands): 25 min on 16 vCPUs (AMD EPYC).", "r²SCAN single point with independent-particle optics (7 atoms, 270 k-points, 2,160-point k-mesh for the optics, 35 empty bands): 3.0 min on 16 vCPUs (AMD EPYC).", "r²SCAN single point with independent-particle optics (7 atoms, 324 k-points, 35 empty bands): 16 min on 4 vCPUs (AMD EPYC).", "Together these used 9.4 vCPU-hours."]}}